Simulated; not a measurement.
{"formula": "La3AmO7", "space_group": "Cmcm", "property": "magnetic ground state among collinear orders", "method": {"name": "r²SCAN", "program": "dft", "known_error": "On compounds of Ce, Yb and the actinides in our tests, it told rightly whether a magnet has a net moment or is an antiferromagnet in 29 of 41, and gave moments to 30 of 43 that have no magnetic order."}, "notes": ["The moments are spins alone, and a site's is that within a sphere whose radius is about 0.4 of its atom's shortest bond.", "A label such as O2 counts that element's sites, in the structure's order.", "The values with spin–orbit coupling rest on a further run, with no atom moved and the spins started along c. All the others leave it out.", "Nearly all the compounds of Am from which the hull is built are copies of like elements' compounds, so a missing competing phase is likelier than usual.", "A partly filled 5f shell has several states in r²SCAN, and a calculation can end in one that is up to 0.1 eV per atom above the lowest, with another gap and another ranking of the magnetic orders. In our tests against measurement, r²SCAN bound trivalent americium too weakly, by about 0.8 eV for each Am atom, and tetravalent by 0.4. So it can make americium divalent where it really isn't.", "The moments on americium are the spins alone, without the orbital moment, which opposes the spin and is usually as large or larger. The real moments on americium, and their order, may be quite different, or they may vanish.", "r²SCAN puts the filled 5f levels of americium too high and the empty ones too low, so the real gap may be much wider than r²SCAN's, as it was by 1.5 to 2 eV in our tests of three dioxides.", "With spin–orbit coupling a gap in r²SCAN is usually too narrow, so it needn't be nearer the real one than the gap without."], "caution": "Some of these results are doubtful; see the notes after them.", "values": {"magnetic_order": "ferromagnetic", "kind_of_order_is_decided_in_this_method": true, "net_moment_μB_per_formula_unit": 4.0, "magnetisation_T": 0.26, "site_moments_μB": {"Am": 3.96, "O2": -0.11, "O4": -0.1}, "with_spin_orbit": {"sizes_of_spin_moments_μB": {"Am": 3.75}, "net_spin_moment_μB_per_formula_unit": 3.85}, "without_it_on_the_same_k_points": {"sizes_of_spin_moments_μB": {"Am": 3.96}, "net_spin_moment_μB_per_formula_unit": 4.0}, "list_of_orders": [{"order": "parallel spins", "energy_meV_per_magnetic_atom": 0}, {"order": "spins opposed in none of the Am–Am pairs at 4.01 Å and half at 6.85 Å", "energy_meV_per_magnetic_atom": 1.2}, {"order": "spins opposed in none of the Am–Am pairs at 4.01 Å and all at 6.85 Å", "energy_meV_per_magnetic_atom": 1.9}, {"order": "spins opposed in half of the Am–Am pairs at 4.01 Å and none at 6.85 Å", "energy_meV_per_magnetic_atom": 12.0}, {"order": "spins opposed in all of the Am–Am pairs at 4.01 Å and all at 6.85 Å", "energy_meV_per_magnetic_atom": 22}]}, "structure": {"cell": {"a": 7.851, "b": 11.228, "c": 8.015}, "sites": [["La", "4a", 0, 0, 0], ["La", "8g", 0.2344, 0.265, 0.25], ["Am", "4b", 0, 0.5, 0], ["O", "4c", 0, 0.1343, 0.25], ["O", "4c", 0, 0.4224, 0.25], ["O", "4c", 0, 0.871, 0.25], ["O", "16h", 0.2014, 0.3774, 0.5267]], "relaxed_in": "r²SCAN", "starting_structure": "a guess, made by putting other elements into another crystal's structure, with its cell estimated from like compounds, by learned potentials and a fit to DFT's volumes"}, "ground_state": {"method": "r²SCAN", "program": "dft", "energy_above_hull_meV_per_atom": 0}, "notes_on_the_results": {"notes": ["By their coarse meshes of k-points, the list's energies can be several meV off.", "This is the lowest state found from nine collinear starts. The list's distances and energies, per Am, are from rougher runs with fewer k-points, on the structure relaxed from parallel spins. With the full k-points, and relaxed only where that promised a gain, the best other state lies 1.1 meV per Am higher. The list leaves out further states, from +12.5 up."]}}